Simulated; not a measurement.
{"material": "ZnO with Cd on 25% of the cation sites, as a (0001) film at +2% biaxial strain", "wanted": "its permittivity, stiffness and piezoelectric constants", "series": ["ZnO with 12 X on cation sites, in a cell of 48 formula units, as a film at +2% strain: the element X changes", "ZnO with n Cd on cation sites, in a cell of 48 formula units, as a film at +2% strain: the number n changes", "ZnO with 12 Cd on cation sites, in a cell of 48 formula units, as a film: the strain changes"], "method": "Plane-wave PAW DFT in our DFT code, at 0 K, in a neutral periodic cell of 48 formula units, Zn36Cd12O48, with a smooth cutoff centred at 570 eV (510 in HSE06). Structures were searched with the learned potential PET-MAD, and relaxed on the forces of r²SCAN+rVV10. The cations are in one fixed quasi-random arrangement. The film is a bulk cell with no surfaces, whose plane is held at this strain from the same composition's stress-free wurtzite phase (positive is tensile). Its height is free. Values in r²SCAN, PBEsol and LDA are each relaxed again in that functional, on its own lattice. Gaps are between the last filled and the first empty level on four k-points that include Γ, after a search for lower electronic states, and HSE06's are on the r²SCAN+rVV10 structures. Optical permittivities and Born charges are by perturbation theory, on k-points that our DFT code refines. The ions' harmonic response, the stiffness and the Berry phases are by finite differences on a shifted 2×2×2 k-mesh.", "definitions": "Permittivities are relative and at fixed strain, stiffnesses are at fixed field, and piezoelectric constants are the proper ones. All are those of one domain, with no part from moving walls, hopping defects or a change of phase. Axis 3 is c, from a cation to the anion that it bonds along c, and the tensors are averaged about it. d33f = e33/C33 and e31f = e31 − e33·C13/C33 are a clamped film's, kt² = e33²/(e33² + ε₀·ε33·C33), and the sound speed is the longitudinal one at open circuit. Stiffnesses are the slopes of the stress in the strained state, and C13 is that of σ3. The effective polar frequency is that at which one vibration with all the Born charges' strength would give the ions' part of the permittivity. The shifts are means along axis 3, for a field or a strain along it, and linearity is tested only there. Coordinations are Hoppe's effective ones.", "known_errors": ["Mean errors of r²SCAN+rVV10 against measurements at room temperature, with marks that were set beforehand: undoped wurtzites' stiffness, 5% on 15 values (mark 10%); undoped wurtzites' piezoelectric constants, 17% on 6 values (mark 20%); undoped wurtzites' static permittivity, 8% on 5 values (mark 15%); d33 in wurtzite alloys other than AlScN, 57% on 4 values (mark 30%), which misses; their gain in d33, 37% on 6 changes with doping (mark 50%); wurtzites' optical permittivity, 12% on 11 values (mark 10%) and 37% on 5 changes with doping (mark 50%), which misses.", "For ZnO and its alloys alone, the sizes were off by these amounts: static permittivity +12 to +18% (2 values); constants e +9 to +43% (3 values); constants d +71 to +122% (2 values); stiffness −19 to +14% (5 values); optical permittivity +13 to +20% (7 values).", "Most alloys' measured values are films' or resonators', and laboratories differ by up to about half, so that error may not all be the method's. Strained films, GaN's piezoelectric constants and hosts other than AlN, GaN and ZnO weren't checked against measurements.", "Against denser k-meshes, in three alloys, the semilocal permittivities, stiffnesses and e33 moved by 0.2% at most, and the shears' e by under 2%.", "In 8 polar cells VASP, along our DFT code's patterns of shifts, differed on average by 12.6% in the ions' part of ε33, 1.2% in e33 and 0.3% in C33.", "In 12 nitride alloys, the standard deviation between two or three quasi-random arrangements was 0 to 8% in e33, 1 to 12% in d33f and 0 to 5% in ε33."], "doubts": ["Some of these results are doubtful; see the notes after them."], "phases": {"wurtzite": {"static_permittivity_33": {"r²SCAN+rVV10": 11.21, "r²SCAN": 11.29, "PBEsol": 13.06, "LDA": 12.21}, "static_permittivity_11": {"r²SCAN+rVV10": 9.98, "r²SCAN": 10.09, "PBEsol": 12.27, "LDA": 11.47}, "optical_permittivity_33": {"r²SCAN+rVV10": 4.96, "r²SCAN": 4.89, "PBEsol": 6.38, "LDA": 6.08}, "optical_permittivity_11": {"r²SCAN+rVV10": 5.06, "r²SCAN": 4.97, "PBEsol": 6.73, "LDA": 6.43}, "e33_C_per_m2": {"r²SCAN+rVV10": 1.8, "r²SCAN": 1.73, "PBEsol": 1.68, "LDA": 1.76}, "e31_C_per_m2": {"r²SCAN+rVV10": -0.54, "r²SCAN": -0.5, "PBEsol": -0.49, "LDA": -0.54}, "e15_C_per_m2": {"r²SCAN+rVV10": -0.45, "r²SCAN": -0.43, "PBEsol": -0.43, "LDA": -0.47}, "d33f_pm_per_V": {"r²SCAN+rVV10": 12.3, "r²SCAN": 11.72, "PBEsol": 11.4, "LDA": 10.88}, "e31f_C_per_m2": {"r²SCAN+rVV10": -1.85, "r²SCAN": -1.68, "PBEsol": -1.6, "LDA": -1.75}, "thickness_coupling_kt2_percent": {"r²SCAN+rVV10": 18.3, "r²SCAN": 16.8, "PBEsol": 14.2, "LDA": 15.0}, "C33_GPa": {"r²SCAN+rVV10": 147, "r²SCAN": 147, "PBEsol": 147, "LDA": 161}, "C11_GPa": {"r²SCAN+rVV10": 184, "r²SCAN": 182, "PBEsol": 176, "LDA": 194}, "C12_GPa": {"r²SCAN+rVV10": 120, "r²SCAN": 113, "PBEsol": 108, "LDA": 123}, "C13_GPa": {"r²SCAN+rVV10": 106, "r²SCAN": 101, "PBEsol": 98, "LDA": 110}, "C44_GPa": {"r²SCAN+rVV10": 35, "r²SCAN": 36, "PBEsol": 34, "LDA": 35}, "sound_speed_along_c_km_per_s": {"r²SCAN+rVV10": 5.46, "r²SCAN": 5.45, "PBEsol": 5.35, "LDA": 5.52}, "gap_eV": {"r²SCAN+rVV10": 0.8, "r²SCAN": 0.84, "PBEsol": 0.35, "LDA": 0.4, "HSE06": 2.03}, "lattice_constants_A": {"r²SCAN+rVV10": [3.386, 5.166], "r²SCAN": [3.397, 5.189], "PBEsol": [3.387, 5.197], "LDA": [3.344, 5.131]}, "what_explains_them_in_r²SCAN+rVV10": {"c_over_a": 1.526, "mean_u": 0.3957, "least_and_most_buckling_of_a_column_A": [0.33, 0.61], "volume_per_cation_site_A3": 25.64, "density_g_per_cm3": 6.031, "by_element": {"Zn": {"coordination": 4.0, "bond_A": 1.985, "bader_charge_e": 1.29, "born_charge_11_33_e": [2.17, 2.14], "shift_against_O_pm_per_MV_per_cm": 0.37, "shift_against_O_pm_per_percent_of_strain": 1.49}, "Cd": {"coordination": 4.0, "bond_A": 2.192, "bader_charge_e": 1.21, "born_charge_11_33_e": [2.24, 2.27], "shift_against_O_pm_per_MV_per_cm": 0.52, "shift_against_O_pm_per_percent_of_strain": 2.5}, "O": {"coordination": 3.8, "bond_A": 2.017, "bader_charge_e": -1.27, "born_charge_11_33_e": [-2.19, -2.17]}}, "mean_stress_in_the_plane_GPa": 3.3, "effective_polar_frequency_11_33_per_cm": [377, 332], "ions'_part_of_the_permittivity_33": {"linear": 6.26, "between fields of ±1 MV/cm": 6.26}, "with_the_ions_clamped": {"e33_C_per_m2": -0.58, "C33_GPa": 253}, "ions'_part_of_e33_C_per_m2": {"linear": 2.39, "between strains of ±0.5%": 2.39}}}}, "changes": {"from": "ZnO with Cd on 25% of the cation sites, as a (0001) film at 0% biaxial strain", "the wurtzite phase's static permittivity along c": {"r²SCAN+rVV10": 0.64, "r²SCAN": 0.62, "PBEsol": 0.43, "LDA": 0.41, "methods_agree_on_the_sign": "yes"}, "the wurtzite phase's e33, in C/m²": {"r²SCAN+rVV10": 0.34, "r²SCAN": 0.34, "PBEsol": 0.32, "LDA": 0.32, "methods_agree_on_the_sign": "yes"}, "the wurtzite phase's d33 with its plane clamped, in pm/V": {"r²SCAN+rVV10": 4.41, "r²SCAN": 4.16, "PBEsol": 3.94, "LDA": 3.69, "methods_agree_on_the_sign": "yes"}, "the wurtzite phase's thickness coupling kt², in %": {"r²SCAN+rVV10": 7.4, "r²SCAN": 6.8, "PBEsol": 5.9, "LDA": 6.0, "methods_agree_on_the_sign": "yes"}, "the wurtzite phase's C33, in GPa": {"r²SCAN+rVV10": -37, "r²SCAN": -37, "PBEsol": -35, "LDA": -39, "methods_agree_on_the_sign": "yes"}}, "r²SCAN+rVV10_structure_of_the_wurtzite_phase": {"cell_A": [[10.158, 0.0, 0.0], [0.0, 11.729, 0.0], [0.0, 0.0, 10.332]], "fractional_positions": {"Zn": "0.9971 0.0059 0.0006; 0.1578 0.2525 0.0044; 0.9988 0.1636 0.2517; 0.1607 0.4125 0.2460; 0.9922 0.0033 0.5016; 0.1532 0.2535 0.4995; 0.9938 0.1672 0.7525; 0.1549 0.4146 0.7568; 0.9983 0.4981 0.9977; 0.0009 0.6696 0.2559; 0.1572 0.9214 0.2556; 0.9947 0.5004 0.5056; 0.1560 0.7529 0.5026; 0.9907 0.6636 0.7447; 0.1567 0.9196 0.7456; 0.3274 0.1744 0.2592; 0.5035 0.4097 0.2555; 0.5088 0.2477 0.4938; 0.3304 0.4941 0.0066; 0.5047 0.7452 0.9950; 0.5052 0.9228 0.2571; 0.5092 0.7509 0.5054; 0.5063 0.9147 0.7441; 0.8373 0.2504 0.9985; 0.6715 0.1617 0.2590; 0.6754 0.9982 0.5031; 0.8347 0.2497 0.5047; 0.6766 0.1622 0.7430; 0.8377 0.4150 0.7536; 0.6695 0.5030 0.9958; 0.8377 0.7493 0.9987; 0.8395 0.9189 0.2540; 0.6759 0.5022 0.5066; 0.8347 0.7512 0.5019; 0.6777 0.6706 0.7539; 0.8397 0.9154 0.7469", "Cd": "0.1558 0.7495 0.9931; 0.3331 0.9980 0.0095; 0.5058 0.2535 0.0054; 0.3326 0.9985 0.4872; 0.3263 0.1651 0.7399; 0.5051 0.4165 0.7409; 0.3334 0.6680 0.2459; 0.3277 0.4960 0.4868; 0.3314 0.6706 0.7451; 0.6740 0.9948 0.9972; 0.8386 0.4134 0.2468; 0.6704 0.6706 0.2451", "O": "0.9989 0.0032 0.1937; 0.1612 0.2477 0.1983; 0.9947 0.1653 0.4443; 0.1431 0.4117 0.4364; 0.9962 0.0064 0.6933; 0.1453 0.2567 0.6911; 0.9990 0.1687 0.9454; 0.1637 0.4163 0.9510; 0.0136 0.5112 0.1891; 0.1538 0.7613 0.2058; 0.9960 0.6635 0.4488; 0.1450 0.9132 0.4465; 0.9974 0.5000 0.6978; 0.1456 0.7564 0.6962; 0.9826 0.6541 0.9353; 0.1520 0.9267 0.9361; 0.3310 0.0043 0.2281; 0.5025 0.2426 0.2200; 0.3285 0.1866 0.4533; 0.5193 0.4135 0.4495; 0.3327 0.9807 0.7009; 0.5158 0.2376 0.6854; 0.3195 0.1766 0.9532; 0.5004 0.4322 0.9525; 0.3338 0.4823 0.2041; 0.5005 0.7699 0.1850; 0.3328 0.6846 0.4641; 0.5197 0.9110 0.4478; 0.3142 0.4900 0.6986; 0.5186 0.7516 0.6966; 0.3419 0.6578 0.9634; 0.4997 0.9034 0.9347; 0.6717 0.9992 0.2101; 0.8329 0.2337 0.1904; 0.6741 0.1626 0.4512; 0.8339 0.4139 0.4591; 0.6732 0.9969 0.6977; 0.8349 0.2527 0.6968; 0.6818 0.1713 0.9338; 0.8333 0.4149 0.9499; 0.6546 0.4927 0.1871; 0.8502 0.7600 0.1905; 0.6711 0.6652 0.4576; 0.8354 0.9141 0.4467; 0.6867 0.5095 0.6989; 0.8351 0.7539 0.6932; 0.6725 0.6679 0.9492; 0.8527 0.9076 0.9379"}}, "notes_on_the_results": {"doubts": ["In PBEsol and LDA the wurtzite phase's gap is under 0.6 eV, where a functional's error in the gap can weigh heavily on the responses."]}, "run_times": ["one phase's search with PET-MAD, and its r²SCAN+rVV10 relaxations in our DFT code, 2 runs (96 atoms): 112 to 155 s each on 4 vCPUs (AMD EPYC).", "one phase's r²SCAN+rVV10 relaxations in our DFT code as a clamped film, with starts and steps from PET-MAD (96 atoms): 121 s on 8 vCPUs (AMD EPYC).", "r²SCAN+rVV10 relaxations and responses to fields and strains, for 1 phase, in our DFT code (96 atoms): 125 s on one H100.", "the phases relaxed again in r²SCAN, in our DFT code, with steps from PET-MAD (96 atoms): 258 s on 8 vCPUs (Intel Xeon).", "r²SCAN relaxations and responses to fields and strains, for 1 phase, in our DFT code (96 atoms): 86 s on one H100.", "the phases relaxed again in PBEsol, in our DFT code, with steps from PET-MAD (96 atoms): 122 s on 8 vCPUs (AMD EPYC).", "PBEsol relaxations and responses to fields and strains, for 1 phase, in our DFT code (96 atoms): 75 s on one H100.", "the phases relaxed again in LDA, in our DFT code, with steps from PET-MAD (96 atoms): 386 s on 8 vCPUs (Intel Xeon).", "LDA relaxations and responses to fields and strains, for 1 phase, in our DFT code (96 atoms): 69 s on one H100.", "HSE06 single points in our DFT code, with a search for lower electronic states (96 atoms): 30 s on one H100."]}